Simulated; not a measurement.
{"formula": "C16H13BrO2S", "space_group": "P-1", "property": "relaxed structure and formation energy", "method": {"name": "r²SCAN+rVV10", "program": "dft", "known_error": "On molecular and organic crystals with hydrogen in our tests, none with a Hubbard U, it put 14 formation energies 0.1 eV per atom below their measured enthalpies, and made volumes 5% too small, on average. Its competing phases and elements may have used any of our builds. Put on one zero, their energies agreed within 0.13 meV per atom in nine of ten, but about one magnetic run in fifty ended in another state."}, "notes": ["The hull is built from a list of measured and predicted phases of these elements, in the same method. Most of those were relaxed by a learned potential and then loosely by DFT, which in a few left the potential's cell as it was.", "The formation energy leaves out zero-point energy, which matters with so much hydrogen.", "The cohesive energy is relative to free atoms, and not to free molecules.", "An organic compound can lie far above the hull and still keep, since its bonds change only over high barriers.", "The groups are judged by their atoms' distances, and leave out bonds to metals.", "A label such as C1 counts that element's sites, in the structure's order.", "The formation energy is relative to graphite, H₂ molecules, O₂ molecules, orthorhombic S₈ and solid Br₂.", "Our list of phases has no other structure of this formula, so none was compared.", "In a crystal of molecules, the gap in r²SCAN+rVV10 was typically 35 to 45% narrower than by G₀W₀ in our tests."], "structure": {"cell": {"a": 7.697, "b": 8.165, "c": 12.027, "alpha": 76.94, "beta": 71.29, "gamma": 69.52}, "sites": [["C", "2i", 0.0753, 0.3879, 0.3354], ["C", "2i", 0.0883, 0.4031, 0.2158], ["C", "2i", 0.1391, 0.0246, 0.734], ["C", "2i", 0.1477, 0.22, 0.389], ["C", "2i", 0.1626, 0.9662, 0.847], ["C", "2i", 0.1722, 0.257, 0.1523], ["C", "2i", 0.1809, 0.2818, 0.0233], ["C", "2i", 0.23, 0.0704, 0.3302], ["C", "2i", 0.2352, -0.0032, 0.5225], ["C", "2i", 0.2436, 0.0897, 0.2096], ["C", "2i", 0.2566, 0.927, 0.6406], ["C", "2i", 0.2836, 0.9264, 0.4191], ["C", "2i", 0.3001, 0.8075, 0.8681], ["C", "2i", 0.3892, 0.3155, 0.6754], ["C", "2i", 0.3956, 0.7682, 0.6641], ["C", "2i", 0.4166, 0.7062, 0.778], ["H", "2i", 0.0176, 0.5016, 0.3827], ["H", "2i", 0.0271, 0.1453, 0.7181], ["H", "2i", 0.0352, 0.5326, 0.1692], ["H", "2i", 0.0395, 0.3005, 0.0117], ["H", "2i", 0.0729, 0.0442, 0.9177], ["H", "2i", 0.2254, 0.3978, 0.9762], ["H", "2i", 0.2821, 0.167, 0.9814], ["H", "2i", 0.3061, 0.9766, 0.1615], ["H", "2i", 0.3195, 0.4498, 0.6971], ["H", "2i", 0.3206, 0.2883, 0.618], ["H", "2i", 0.3866, 0.2201, 0.7552], ["H", "2i", 0.4932, 0.6934, 0.5927], ["H", "2i", 0.4736, 0.4159, 0.2062], ["O", "2i", 0.1533, 0.1762, 0.5048], ["O", "2i", 0.2764, 0.6794, 0.3139], ["S", "2i", 0.3641, 0.7001, 0.4026], ["Br", "2i", 0.3257, 0.7311, 0.025]], "relaxed_in": "r²SCAN+rVV10", "before_relaxation": {"source": "a measured one from the Crystallography Open Database", "space_group": "P-1", "cell": {"a": 7.969, "b": 8.202, "c": 12.182, "alpha": 77.63, "beta": 72.34, "gamma": 68.78}, "sites": [["C", "2i", 0.0805, 0.391, 0.332], ["C", "2i", 0.0948, 0.4036, 0.2142], ["C", "2i", 0.1332, 0.0243, 0.7286], ["C", "2i", 0.1505, 0.2236, 0.3857], ["C", "2i", 0.1538, 0.9652, 0.8397], ["C", "2i", 0.1765, 0.2563, 0.1526], ["C", "2i", 0.1878, 0.2778, 0.0246], ["C", "2i", 0.2312, 0.0732, 0.3287], ["C", "2i", 0.2366, 0.0008, 0.5181], ["C", "2i", 0.2455, 0.0897, 0.2097], ["C", "2i", 0.2562, 0.9318, 0.6357], ["C", "2i", 0.2843, 0.93, 0.4172], ["C", "2i", 0.2959, 0.8119, 0.8602], ["C", "2i", 0.396, 0.3089, 0.677], ["C", "2i", 0.3987, 0.7788, 0.6586], ["C", "2i", 0.4185, 0.717, 0.7708], ["H", "2i", 0.0258, 0.4914, 0.373], ["H", "2i", 0.0352, 0.1283, 0.7146], ["H", "2i", 0.0475, 0.5162, 0.1738], ["H", "2i", 0.0655, 0.2947, 0.0136], ["H", "2i", 0.0712, 0.0289, 0.9022], ["H", "2i", 0.2271, 0.3806, 0.9863], ["H", "2i", 0.2781, 0.1721, 0.9908], ["H", "2i", 0.3012, 0.9891, 0.1688], ["H", "2i", 0.3268, 0.4282, 0.6985], ["H", "2i", 0.3358, 0.2806, 0.6277], ["H", "2i", 0.3976, 0.2243, 0.7473], ["H", "2i", 0.4835, 0.716, 0.5963], ["H", "2i", 0.4858, 0.3884, 0.2142], ["O", "2i", 0.1546, 0.1817, 0.5009], ["O", "2i", 0.2832, 0.678, 0.3155], ["S", "2i", 0.3704, 0.7026, 0.4006], ["Br", "2i", 0.3208, 0.7333, 0.0147]]}}, "values": {"formation_energy_eV_per_atom": -0.083, "energy_above_hull_meV_per_atom": 221, "cohesive_energy_eV_per_atom": 5.05, "band_gap_eV": 2.76, "gap_is_direct": true, "least_direct_gap_eV": 2.76, "density_g_per_cm3": 1.74, "volume_Å3_per_atom": 10.08, "magnetic_order": "none", "covalent_groups_of_non_metals_per_formula_unit": {"C16H13BrO2S": 1}, "dimensions_of_bonding": 0, "is_polar": false, "nearest_neighbours_Å": {"C–H": 1.08, "C–O": 1.37, "C–C": 1.38, "O–S": 1.5, "C–Br": 1.9}, "neighbours": {"C1, C2, C3, C5, C10, C15 and C16": "1 H at 1.08 Å and 2 C at 1.38 to 1.41 Å (C–C–C 116 to 122°)", "C4 and C9": "1 O at 1.37 Å and 2 C at 1.38 to 1.44 Å", "C6, C8 and C11": "3 C at 1.39 to 1.50 Å", "C7": "3 H (2 at 1.09 and 1 at 1.10 Å) and 1 C at 1.50 Å", "C12": "2 C at 1.38 and 1.44 Å (107° apart) and 1 S at 1.77 Å", "C13": "2 C at 1.39 Å (122° apart) and 1 Br at 1.90 Å", "C14": "3 H at 1.09 Å and 1 S at 1.80 Å", "H1, H2, H3, H4, H5, H6, H7, H8, H9, H10, H11, H12 and H13": "1 C at 1.08 to 1.10 Å", "O1": "2 C at 1.37 Å (107° apart)", "O2": "1 S at 1.50 Å", "S": "1 O at 1.50 Å and 2 C at 1.77 and 1.80 Å", "Br": "1 C at 1.90 Å"}, "lowest_mixture_of_other_formulas": [{"formula": "C", "share_of_atoms": 0.424}, {"formula": "CH4", "space_group": "I-43m", "share_of_atoms": 0.303, "formation_energy_eV_per_atom": -0.258, "structure_is_from": "the Materials Project"}, {"formula": "(H3O)Br·2H2O", "space_group": "Cc", "share_of_atoms": 0.167, "formation_energy_eV_per_atom": -0.978, "structure_is_from": "the Materials Project"}, {"formula": "(H3O)Br", "space_group": "R3m", "share_of_atoms": 0.076, "formation_energy_eV_per_atom": -0.827, "structure_is_from": "the Materials Project"}, {"formula": "S", "share_of_atoms": 0.03}], "energy_above_that_mixture_meV_per_atom": 221}, "measured": ["Measured at 173 K: a = 7.969 Å, b = 8.202 Å, c = 12.182 Å, α = 77.63°, β = 72.34° and γ = 68.78° (Choi et al., Acta Crystallographica E, 2007; COD 2214474). The relaxed volume is 5.3% smaller. In the measured cell, the relaxed fractional coordinates put every atom but H within 0.14 Å of its measured place, and every H within 0.26 Å. A measured place of H is often rough, above all where it was found with X-rays, which hardly see H and put it too near the atom that it is bonded to."], "notes_on_the_results": {"notes": ["DFT reaches this structure both by itself and after a learned potential has taken the relaxation's first steps. No distortion of lower symmetry was looked for, except any that an order of spins or orbitals brings, so the crystal may be unstable against one.", "Its volume ends 5% smaller than in the measured structure from which it began. The calculation leaves out thermal and zero-point expansion.", "The strongest bonds, judged by their lengths, form separate C₁₆H₁₃O₂SBr groups, and the shortest contact between those is H–H at 2.05 Å. Between atoms other than H it is C–O at 3.19 Å.", "No moments survive from a start with parallel spins.", "The band gap is direct, at the zone-boundary point k = (0.5, 0.5, 0). Here k is in the reciprocal axes of the conventional cell."]}, "run_times": {"relaxation_and_ground_state": ["The learned potential PET-MAD, first guess at the structure, which DFT may not use (66 atoms): 34 s on 4 vCPUs (Intel Xeon).", "r²SCAN+rVV10 single point, 2 runs (66 atoms, 18 k-points, spin-polarised): 17 to 21 s each on 16 vCPUs (AMD EPYC).", "r²SCAN+rVV10 relaxation, 5 runs (66 atoms): from 11 s (18 k-points, 2 steps) to 51 s (18 k-points, 14 steps) on 16 vCPUs (AMD EPYC), summing to 2.4 min.", "r²SCAN+rVV10 single point with band energies, 2 runs (66 atoms, 18 k-points): 13 s (bands at 7 k-points) and 28 s (bands at 96 k-points) on 16 vCPUs (AMD EPYC).", "Together these used 61 vCPU-minutes."]}}